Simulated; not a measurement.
{"formula": "HgBeS2", "space_group": "Pna2_1", "property": "point defect", "of": {"defect": "S on Hg's site"}, "method": {"name": "r²SCAN supercell at one k-point, searched from several starting structures in PBEsol, corrected for its size, and set against HSE06's band edges", "program": "VASP 6.6.1, with our DFT code for the band edges and the permittivity, and pydefect 0.10.1 for the correction"}, "notes": ["Charges from +4 to −2 were calculated, in a supercell of 64 atoms whose images lie 11.8 Å apart. There, at one mean-value k-point, away from Γ, VASP relaxed 27 defect structures with PBEsol, and then, with r²SCAN, the best at each charge that the defect held. A relaxation stops, often at its first step in the second functional, once it is predicted to gain under 4 meV more in the first or 8 meV in the second, and that gain is counted. One that runs out of steps may have up to 50 meV left. The size correction (after Kumagai and Oba) uses a static permittivity of 12.7 to 13.5 by axis.", "The remaining notes are on the crystal's structure and ground state.", "The gap in r²SCAN is typically 20 to 30% too narrow, by our tests."], "caution": "Some of these results are doubtful; see the notes after them.", "structure": {"cell": {"a": 6.446, "b": 7.65, "c": 6.249}, "sites": [["Hg", "4a", 0.0867, 0.1249, 0], ["Be", "4a", 0.0701, 0.6254, 0.0065], ["S", "4a", 0.0507, 0.5936, 0.6683], ["S", "4a", 0.1122, 0.1553, 0.5956]], "relaxed_in": "r²SCAN", "starting_structure": "a calculated one from the Alexandria database"}, "values": {"host_band_gap_eV": 2.58, "stable_charges": [2, 1, 0, -1, -2], "transition_levels": [{"charges": "+2/+1", "above_valence_band_eV": 0.26, "below_conduction_band_eV": 2.31}, {"charges": "+1/0", "above_valence_band_eV": 0.8, "below_conduction_band_eV": 1.77}, {"charges": "0/-1", "above_valence_band_eV": 1.57, "below_conduction_band_eV": 1.01}, {"charges": "-1/-2", "above_valence_band_eV": 1.73, "below_conduction_band_eV": 0.85}], "formation_energy_with_fermi_level_at_valence_band_top_eV": {"+2": 0.8, "+1": 1.06, "0": 1.86, "-1": 3.44, "-2": 5.16}, "formation_energy_with_fermi_level_in_mid_gap_eV": 1.86, "growth_for_these_energies": {"favours_the_defect": "most", "chemical_potentials_from_elements_at_0_K_eV": {"S": 0.0, "Hg": -0.48}, "in_equilibrium_with": ["the phases into which the crystal would decompose, in its place", "elemental S", "solid HgS from the Materials Project"]}, "opposite_growth": {"chemical_potentials_from_elements_at_0_K_eV": {"S": -0.48, "Hg": 0.0}, "in_equilibrium_with": ["the phases into which the crystal would decompose, in its place", "elemental Hg", "solid HgS from the Materials Project"], "adds_to_formation_energy_eV": 0.96}, "unpaired_electrons": {"+2": 0, "+1": 1, "0": 0, "-1": 1, "-2": 0}, "capture_of_a_carrier": {"charge_before": -1, "captures": "hole", "zero_phonon_line_eV": 1.57, "relaxation_energy_eV": 0.92, "mean_phonon_energy_meV": 19, "huang_rhys_factor": null, "classical_barrier_to_nonradiative_capture_eV": 0.12, "emission_peak_if_radiative_eV": 0.66, "emission_width_at_300_K_eV": 0.52}}, "ground_state": {"method": "r²SCAN", "program": "our DFT code", "energy_above_hull_meV_per_atom": 44, "magnetic_order": "none"}, "notes_on_the_results": {"notes": ["Aligned by the mean electrostatic potential, HSE06's valence-band top lies 0.40 eV below r²SCAN's, and its conduction-band bottom 0.19 eV above r²SCAN's, whose gap is 1.99 eV with the supercell's settings. These values leave out spin–orbit coupling, which hardly changes the ground state's gap. Unless it is said below, a deep level stays put while those edges move, so its depth changes by that edge's shift.", "At a charge of +2, it has 3 S at 1.98 to 2.75 Å, where Hg had 4 S at 2.54 to 2.57 Å (of which 1 S is now 2.77 Å away), and lies 0.3 Å off the site. At a charge of +1, with one unpaired electron and 69% of the atoms' spin on two S, it has 2 S at 2.09 to 2.12 Å, where Hg had 4 S at 2.54 to 2.57 Å (of which 2 S are now 2.99 Å away), and lies 0.5 Å off the site. At a charge of 0, it has 2 S at 2.09 to 2.12 Å, where Hg had 4 S at 2.54 to 2.57 Å (of which 2 S are now 2.95 to 3.23 Å away), and lies 0.7 Å off the site. At a charge of −1, with one unpaired electron and 56% of the atoms' spin on one S, it has 2 S at 2.06 to 2.72 Å, where Hg had 4 S at 2.54 to 2.57 Å (of which 2 S are now 3.03 to 3.37 Å away), and lies 1.0 Å off the site. At a charge of −2, it has 2 S at 2.13 to 2.62 Å, where Hg had 4 S at 2.54 to 2.57 Å (of which 2 S are now 3.35 to 3.58 Å away), and lies 1.2 Å off the site, and one Hg atom has moved 1.1 Å towards the defect's site.", "These energies put the crystal 44 meV per atom above its competing phases of other formulas, so it is taken as level with them, which narrows the chemical potentials' range or fixes them.", "At a charge of −1 the defect can capture a hole from the valence-band top, which frees 1.57 eV. The atoms then move, by 14.0 amu^½ Å in mass-weighted distance, and give 0.92 eV to phonons, so the emission peaks at 0.66 eV. Of that relaxation, 0.12 eV is the correction for the cell's size, mostly for the ions' polarisation beyond it. The motion and its forces are only those within the cell. By the forces that set off that motion, the phonons' mean energy is 19 meV, and so the Huang–Rhys factor is 49. That makes the band 0.31 eV wide at half its height in the cold, and 0.52 eV at 300 K. The two states' parabolas cross 0.12 eV up, which is the classical barrier to capture without light. Any error in HSE06's gap passes into these energies. Stiff modes rule the phonons' mean energy, and far softer ones the atoms' motion, so that Huang–Rhys factor can't be trusted. In our tests in GaN, this method's emission peaks were 0.15 to 0.9 eV too low.", "That near the valence-band top, and at so high a charge, (+2/+1) may not lie in the gap at all, given the error of the correction for the cell's size.", "The level (+2/+1) lies inside r²SCAN's own valence band, and would leave the gap if it moved with that edge to HSE06's. The charge −1 is stable by only 0.08 eV, which is within this method's error, so it may not be stable at all. Only the nearest neighbours are listed, so longer bonds may be left out. HSE06 often makes so wide a gap too narrow, by a few tenths of an eV or, in the widest, by over 2 eV, so levels may lie further from one edge or both than is given, and one just inside the true gap may be missed. The edges' error also passes into the formation energies of charged states, and of those with a shallow or localised carrier."], "on_the_method": {"known_error": "This sort of defect wasn't checked systematically, but donors' levels deeper than 0.1 eV were 0.4 eV from measured ones on average, and anion vacancies' 0.6 eV; formation energies were 0.5 eV off for Schottky and Frenkel pairs, nearly all in halides, and a like calculation of neutral oxygen vacancies was 0.8 eV off."}}, "run_times": {"this_property": ["Our DFT code, r²SCAN single point (16 atoms, 36 k-points): 13 s on 4 vCPUs (AMD EPYC).", "Our DFT code, HSE06 single point (16 atoms, 36 k-points): 59 s on 16 vCPUs (AMD EPYC).", "Our DFT code, r²SCAN single point with band energies (16 atoms, 64 k-points, bands at 4 k-points): 16 s on 4 vCPUs (AMD EPYC).", "Our DFT code, r²SCAN DFPT Γ-point phonons, permittivity and Born charges with their ground state (16 atoms, 54 k-points, further k-points of its own for the field's response): 54 s on 16 vCPUs (AMD EPYC).", "pydefect, finite-size charge corrections, 26 runs: 2 to 3 s each on 4 vCPUs (AMD EPYC), summing to 53 s.", "Its runs, timed or not, include those on the perfect crystal, and any on an element, but not those behind its hull of competing phases."]}}